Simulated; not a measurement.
{"formula": "Cu2ZnGeS4", "space_group": "Pmn2_1", "property": "point defect", "of": {"defect": "N on S's site", "site": ["S", "2a", 0, 0.678, 0.3571]}, "method": {"name": "r²SCAN supercell at one k-point, searched from several starting structures in PBEsol, corrected for its size, and set against HSE06's band edges", "program": "VASP 6.6.1, with our DFT code for the band edges and the permittivity, and pydefect 0.10.1 for the correction", "known_error": "Twenty-four acceptors' levels were 0.26 eV from measured ones on average, and mostly too deep, and localised holes were up to 0.8 eV too deep; formation energies were 0.5 eV off for Schottky and Frenkel pairs, nearly all in halides, and a like calculation of neutral oxygen vacancies was 0.8 eV off."}, "notes": ["N₂ is taken as no richer than at 1000 K and 1 bar, and all else is at 0 K.", "Only the nearest neighbours are listed, so longer bonds may be left out.", "The remaining notes are on the crystal's structure and ground state.", "A real form can lie above another if it is made at high pressure or temperature. DFT can also misrank two forms, as r²SCAN puts rutile above anatase, and hcp Co above bcc.", "r²SCAN puts Cu's and Ag's filled d levels too high, so such a compound's gap is typically 0.6 to 1.1 eV too narrow, and can close."], "caution": "The crystal's structure or ground state is in some doubt; see the notes after the results.", "structure": {"cell": {"a": 7.414, "b": 6.482, "c": 6.17}, "sites": [["Cu", "4b", 0.2492, 0.17, 0], ["Zn", "2a", 0, 0.3437, 0.4924], ["Ge", "2a", 0, 0.6672, 0.9924], ["S", "2a", 0, 0.341, 0.8723], ["S", "2a", 0, 0.678, 0.3571], ["S", "4b", 0.2441, 0.8379, 0.8686]], "relaxed_in": "r²SCAN", "starting_structure": "a calculated one from the Materials Project"}, "values": {"host_band_gap_eV": 1.77, "stable_charges": [0, -1], "further_charges_may_be_stable": true, "transition_levels": [{"charges": "0/-1", "above_valence_band_eV": 0.54, "below_conduction_band_eV": 1.23, "kind": "hole localised at the defect"}], "formation_energy_with_fermi_level_at_valence_band_top_eV": {"0": 2.6, "-1": 3.13}, "formation_energy_with_fermi_level_in_mid_gap_eV": 2.25, "growth_for_these_energies": {"favours_the_defect": "most", "chemical_potentials_from_elements_at_0_K_eV": {"N": -1.03, "S": -0.62}, "in_equilibrium_with": ["elemental Ge", "N₂ gas at 1000 K and 1 bar", "solid ZnS from the Materials Project", "solid Cu₅Ge₂S₇ (structure by analogy)"]}, "unpaired_electrons": {"0": 1, "-1": 0}, "capture_of_a_carrier": {"charge_before": 0, "captures": "electron", "zero_phonon_line_eV": 1.23, "relaxation_energy_eV": 0.16, "mean_phonon_energy_meV": 37, "huang_rhys_factor": 4.2, "classical_barrier_to_nonradiative_capture_eV": 1.84, "emission_peak_if_radiative_eV": 1.08, "emission_width_at_300_K_eV": 0.23}}, "ground_state": {"method": "r²SCAN", "program": "our DFT code", "energy_above_hull_meV_per_atom": 6, "magnetic_order": "none"}, "notes_on_the_results": {"notes": ["Charges from +1 to −1 were calculated, in a supercell of 64 atoms whose images lie 11.6 Å apart. There, at one mean-value k-point, away from Γ, VASP relaxed eight defect structures with PBEsol, and then, with r²SCAN, the best at each charge that the defect held. A relaxation stops, often at its first step in the second functional, once it is predicted to gain under 4 meV more in the first or 8 meV in the second, and that gain is counted. One that runs out of steps may have up to 50 meV left. The size correction (after Kumagai and Oba) uses a static permittivity of 9.3 to 10.2 by axis. Of three sites it is on the one that is lowest at a charge of −1, by 0.03 and 0.10 eV in PBEsol. Its other charges were started only there, and on another site its levels may differ.", "Aligned by the mean electrostatic potential, HSE06's valence-band top lies 0.67 eV below r²SCAN's, and its conduction-band bottom 0.17 eV above r²SCAN's, whose gap is 0.93 eV with the supercell's settings. Unless it is said below, a deep level stays put while those edges move, so its depth changes by that edge's shift.", "At the level (0/−1) the hole is localised on a pair of Cu that were 3.06 Å apart. Its energy is taken from the orbital that it empties, in the distorted cell with that orbital filled, since r²SCAN would spread it out, and moves with the valence-band top from r²SCAN to HSE06. It isn't known whether the defect can turn positive, since no starting structure put a second hole into the first one's distortion.", "At a charge of −1, it has 1 Ge at 1.82 Å, 1 Zn at 1.95 Å and 2 Cu at 1.99 Å, where S had 1 Ge at 2.25 Å, 2 Cu at 2.28 Å and 1 Zn at 2.32 Å. At a charge of 0 the defect has the localised hole. It is shared by two Cu, which close from 3.06 to 2.92 Å and hold 32% of its orbital each.", "At a charge of 0 the defect can capture an electron from the conduction-band bottom, which frees 1.23 eV. The atoms then move, by 1.9 amu^½ Å in mass-weighted distance, and give 0.16 eV to phonons, so the emission peaks at 1.08 eV. Of that relaxation, 0.05 eV is the correction for the cell's size, mostly for the ions' polarisation beyond it. The motion and its forces are only those within the cell. By the forces that set off that motion, the phonons' mean energy is 37 meV, and so the Huang–Rhys factor is 4.2. That makes the band 0.18 eV wide at half its height in the cold, and 0.23 eV at 300 K. The two states' parabolas cross 1.8 eV up, which is the classical barrier to capture without light. Any error in HSE06's gap passes into these energies. Stiff modes rule the phonons' mean energy, so the Huang–Rhys factor is a lower bound. In our tests in GaN, this method's emission peaks were 0.15 to 0.9 eV too low.", "The remaining notes are on the crystal's structure and ground state.", "The crystal lies 6 meV per atom above another structure of this formula, one from our own calculations in space group I-4."]}, "run_times": {"this_property": ["Our DFT code, r²SCAN single point (16 atoms, 36 k-points): 16 s on 4 vCPUs (AMD EPYC).", "Our DFT code, HSE06 single point with band energies (16 atoms, 54 k-points, bands at 1 k-point): 2.0 min on 16 vCPUs (AMD EPYC).", "Our DFT code, r²SCAN single point with band energies (16 atoms, 64 k-points, bands at 4 k-points): 22 s on 4 vCPUs (AMD EPYC).", "Our DFT code, r²SCAN DFPT Γ-point phonons, permittivity and Born charges with their ground state (16 atoms, 96 k-points, 294-point k-mesh for the density and further k-points of its own for the field's response): 3.4 min on 16 vCPUs (AMD EPYC).", "pydefect, finite-size charge corrections, 11 runs: 2 to 3 s each on 4 vCPUs, summing to 25 s.", "Its runs, timed or not, include those on the perfect crystal, and any on an element, but not those behind its hull of competing phases."]}}